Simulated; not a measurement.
{"formula": "HgCdTeSe", "space_group": "R3m", "property": "electric field gradients and quadrupole couplings", "method": {"name": "r²SCAN+rVV10", "program": "dft", "known_error": "These runs use's own PAW data, which differ from the ground state's."}, "notes": ["The gradients are for atoms at rest. Vzz is the tensor's principal value of largest size. A coupling is the size of eQVzz/h, for the isotope's tabulated quadrupole moment Q (Stone, IAEA, INDC(NDS)-0833, 2021).", "Spin–orbit coupling is left out, which can move the gradients at and beside Hg and Te. In our tests it moved some heavy elements' by next to nothing, and Bi's in Bi₂Se₃ by over half.", "We haven't compared a gradient at Hg with measurement, so the known error doesn't cover it."], "caution": "Some of these results are doubtful; see the notes after them.", "values": {"sites": {"Hg": {"Vzz_1e21_V_per_m2": -0.09, "asymmetry": 0.0, "Vzz_axis": "along c (towards a neighbouring Se)", "isotope": "201Hg", "quadrupole_coupling_size_MHz": 0.88, "highest_NQR_line_MHz": 0.44}, "Cd": {"Vzz_1e21_V_per_m2": 1.4, "asymmetry": 0.0}, "Te": {"Vzz_1e21_V_per_m2": -1.98, "asymmetry": 0.0}, "Se": {"Vzz_1e21_V_per_m2": 1.49, "asymmetry": 0.0}}}, "structure": {"cell": {"a": 4.474, "c": 21.857}, "sites": [["Hg", "3a", 0, 0, 0], ["Cd", "3a", 0, 0, 0.4892], ["Te", "3a", 0, 0, 0.6189], ["Se", "3a", 0, 0, 0.1219]], "relaxed_in": "r²SCAN+rVV10", "starting_structure": "a calculated one from the Alexandria database"}, "ground_state": {"method": "r²SCAN+rVV10", "program": "dft", "energy_above_hull_meV_per_atom": 41, "magnetic_order": "none"}, "notes_on_the_results": {"notes": ["At Hg, a coarser mesh of k-points changes the gradient by 7%.", "At Cd, Te and Se, a coarser mesh of k-points may change the gradient by up to a quarter, or by 0.04 × 10²¹ V/m² where it is small.", "The remaining notes are on the crystal's structure and ground state.", "The ground state's bands, in r²SCAN+rVV10, touch or overlap only slightly, and that functional can close a real gap."]}, "run_times": {"this_property": ["r²SCAN+rVV10 single point with electric field gradients (4 atoms, 8,788 k-points): 3.7 min on 4 vCPUs (Intel Xeon).", "r²SCAN+rVV10 single point with electric field gradients on a coarser k-mesh as a check (4 atoms, 2,916 k-points): 1.9 min on 4 vCPUs (Intel Xeon).", "Together these used 22 vCPU-minutes."]}}